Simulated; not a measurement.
{"formula": "LiSH·H2O", "space_group": "C2/m", "property": "orbital make-up of the electronic states", "method": {"name": "r²SCAN+rVV10, with Löwdin's projections of the states", "program": "our DFT code", "known_error": "In our tests on 61 crystals, our DFT code and VASP agreed within 0.05 eV on a centre and 1 point on a share nine times in ten, but another choice of orbitals often changes a share by 10 to 60% of itself, and typically moves a centre by 0.1 eV, or by 0.3 for an early metal's d and 0.7 for a metal's p."}, "notes": ["Our DFT code projects the states on free atoms' orbitals, made orthogonal by Löwdin's method, and our own script averages over energy, so counts and shares are approximate.", "A shell's centre is the mean energy of the middle 80% of its filled states, over all its element's atoms, and its marks are the means around their 10% and 90% points. Its count includes its share of the bonds, so a formally empty shell has one too.", "Energies are from the valence-band top, and states are counted down to −12 eV. A shell may have gaps between its marks, so its centre is a mean and needn't be a level. Weight in a distant band can pull a mark far out, and the centre too.", "The shares of the highest filled and the lowest empty state are means over any states that are degenerate with them. Those within 0.3 eV can differ, since a flatter band nearby can outweigh that state.", "The remaining notes are on the crystal's structure and ground state.", "The gap in r²SCAN+rVV10 is typically 20 to 30% too narrow, by our tests."], "caution": "Some of these results are doubtful; see the notes after them.", "values": {"filled_shells": {"O 2p": {"electrons_per_atom": 5.1, "centre_eV": -4.86, "lower_mark_eV": -7.9, "upper_mark_eV": -2.6}, "H 1s": {"electrons_per_atom": 0.5, "centre_eV": -6.47, "lower_mark_eV": -11.0, "upper_mark_eV": -2.6}, "S 3p": {"electrons_per_atom": 4.9, "centre_eV": -1.17, "lower_mark_eV": -4.3, "upper_mark_eV": -0.2}}, "shares_within_0.3_eV_of_the_valence_band_top_percent": {"S 3p": 91, "O 2p": 6, "H 1s": 1, "the rest": 2}, "shares_within_0.3_eV_of_the_conduction_band_bottom_percent": {"H 1s": 22, "S 3p": 5, "O 2p": 1, "the rest": 72}, "shares_of_the_highest_filled_state_percent": {"S 3p": 93, "O 2p": 4, "H 1s": 1, "the rest": 2}, "shares_of_the_lowest_empty_state_percent": {"H 1s": 20, "S 3p": 3, "the rest": 77}}, "structure": {"cell": {"a": 8.798, "b": 9.011, "c": 3.584, "beta": 105.17}, "sites": [["Li", "4g", 0, 0.1658, 0], ["O", "4h", 0, 0.2701, 0.5], ["H", "4i", 0.2757, 0, 0.8305], ["H", "8j", 0.0912, 0.3382, 0.584], ["S", "4i", 0.2306, 0, 0.1617]], "relaxed_in": "r²SCAN+rVV10", "starting_structure": "a calculated one, made by putting other elements into a structure from the Materials Project or the Crystallography Open Database and relaxing it with the learned potential PET-OMat"}, "ground_state": {"method": "r²SCAN+rVV10", "program": "our DFT code", "energy_above_hull_meV_per_atom": 0, "magnetic_order": "none"}, "notes_on_the_results": {"notes": ["What a shell has below the lowest energy that is counted, as in the 2s bands of N, O and F, is left out, so its count can be short. That limit may run through a band here, so the marks and centres of H 1s may depend on it.", "The rest of the states lies in shells that aren't named, such as most elements' outer s, or in no orbital, as between the atoms. At the conduction-band bottom it is so large that the named shells are a poor description. Most metals' empty p shells aren't projected on, so their neighbours' counts and shares take in part of that weight."]}, "run_times": {"this_property": ["Our DFT code, r²SCAN+rVV10 single point with density of states (12 atoms, 112 k-points, 1,296-point k-mesh for the density of states): 18 s on 16 vCPUs (Intel Xeon)."]}}